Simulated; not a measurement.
{"formula": "MgHgI2", "space_group": "R-3m", "property": "band gap", "method": {"name": "HSE06, without phonons or spin–orbit coupling, but for the values that name the coupling", "program": "dft", "known_error": "In our tests on 150 semiconductors to which it gave 1 to 4 eV, HSE06 missed the measured gap by 0.3 eV on average, and was up to about 1 eV too narrow in ionic ones."}, "notes": ["HSE06's band edges were sought on its k-mesh, at points where the ground state's bands lie at or near their edges, and where its own levels pointed to a narrower gap. So a place that symmetry doesn't fix is usually taken from those bands, and is only rough.", "The change that spin–orbit coupling makes to the gap is from HSE06 made self-consistent with it.", "Coordinates of k are in the reciprocal axes of the conventional cell."], "caution": "The crystal's structure or ground state is in some doubt; see the notes after the results.", "structure": {"cell": {"a": 4.091, "c": 33.206}, "sites": [["Mg", "3a", 0, 0, 0], ["Hg", "3b", 0, 0, 0.5], ["I", "6c", 0, 0, 0.3843]], "relaxed_in": "r²SCAN+rVV10", "starting_structure": "a calculated one from the Alexandria database"}, "values": {"band_gap_eV": 3.11, "gap_type": "indirect", "valence_top_at": "near k = (0.33, 0.33, 0.33)", "conduction_bottom_at": "zone-boundary point k = (0.5, 0, 0.5)", "least_direct_gap_eV": 3.46, "least_direct_gap_at": "zone-boundary point k = (0.5, 0, 0.5)", "band_gap_with_spin_orbit_eV": 3.06, "least_direct_gap_with_spin_orbit_eV": 3.4}, "ground_state": {"method": "r²SCAN+rVV10", "program": "dft", "energy_above_hull_meV_per_atom": 129, "band_gap_eV": 2.86, "band_gap_with_spin_orbit_eV": 2.79, "magnetic_order": "none"}, "notes_on_the_results": {"notes": ["The remaining notes are on the crystal's structure and ground state.", "The crystal's strongest bonds, judged by their lengths, formed layers before its relaxation, and now form a three-dimensional network."]}, "run_times": {"this_property": ["HSE06 single point with band energies, 2 runs (4 atoms): 10 s (25 k-points, bands at 2 k-points) and 19 s (100 k-points, bands at 3 k-points) on 16 vCPUs (Intel Xeon).", "HSE06+SOC single point with band energies (4 atoms, 25 k-points, bands at 2 k-points): 61 s on 16 vCPUs (Intel Xeon).", "Together these used 24 vCPU-minutes."]}}